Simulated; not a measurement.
{"material": "amorphous B₅₇Si₄₃ at 2.421 g/cm³", "nominal_atomic_percent": {"B": 57.0, "Si": 43.0}, "how_its_cells_were_made": "Learned potentials (NEPs) cooled 6 melts of about 100 atoms (starting temperature 2300 to 2600 K) at 5.1 to 5.8 K/ps, at the stated density. Of several coolings of each, the amorphous one of lowest energy was annealed by the learned potential PET-MAD. The amorphous ones were 6 from NEP89. VASP, in r²SCAN+rVV10 without spin, then relaxed each glass's atoms at 0 K. Springs hindered gas molecules from forming while it was hot. The density is an input. So fast a quench leaves far more dangling bonds than a real film has, and the composition may really crystallise or unmix.", "cell": "Number 5 of 6. One cell's values scatter about the glass's.", "atoms_in_the_cell": {"B": 56, "Si": 42}, "structure": {"method": "A learned potential's quench, last relaxed in r²SCAN+rVV10 by our DFT code.", "cubic_cell_side_angstrom": 10.698, "positions_angstrom": {"B": [[8.62, 4.06, 4.79], [3.0, 0.46, 10.18], [3.87, 0.12, 4.51], [5.07, 7.58, 0.32], [7.74, 1.53, 0.25], [0.85, 9.62, 5.23], [3.02, 2.2, 10.6], [10.13, 3.88, 3.86], [6.07, 1.08, 7.04], [8.66, 5.66, 5.55], [9.75, 8.54, 7.34], [1.03, 0.72, 5.64], [9.68, 5.5, 7.05], [8.35, 2.31, 9.47], [1.64, 4.07, 7.33], [3.75, 8.55, 0.47], [10.01, 4.19, 0.18], [10.45, 10.13, 7.95], [8.64, 9.92, 7.24], [9.29, 0.77, 7.04], [0.03, 4.03, 6.73], [0.3, 1.04, 7.18], [8.7, 8.73, 5.95], [7.82, 5.99, 1.11], [10.36, 8.27, 5.67], [2.55, 5.74, 9.85], [4.82, 7.16, 8.28], [5.25, 9.23, 10.43], [5.94, 7.73, 9.55], [9.04, 1.6, 1.45], [8.78, 10.68, 5.53], [5.08, 8.96, 8.61], [8.94, 3.98, 6.54], [5.06, 0.08, 5.75], [9.63, 9.43, 4.57], [10.48, 2.52, 0.65], [1.36, 10.35, 7.02], [7.52, 2.79, 1.5], [2.57, 1.7, 9.09], [4.98, 10.29, 7.36], [3.15, 6.62, 8.51], [10.18, 1.46, 5.71], [10.39, 0.23, 4.55], [10.04, 2.87, 9.71], [9.47, 5.43, 4.0], [1.95, 5.39, 8.3], [8.18, 4.4, 0.75], [0.73, 8.82, 6.92], [3.59, 7.45, 9.86], [10.0, 3.08, 5.4], [7.25, 3.18, 10.52], [3.7, 9.46, 9.73], [8.67, 3.98, 9.82], [9.48, 1.37, 10.44], [0.77, 5.54, 6.92], [2.95, 0.94, 1.13]], "Si": [[2.32, 8.66, 1.89], [8.69, 9.12, 0.3], [5.29, 4.51, 6.04], [5.99, 6.57, 1.75], [7.78, 7.14, 10.15], [3.19, 7.15, 5.03], [0.84, 2.51, 8.38], [4.67, 2.21, 7.98], [8.76, 8.8, 2.71], [6.89, 10.23, 8.25], [6.78, 3.26, 4.66], [4.32, 1.05, 2.65], [5.46, 3.63, 9.69], [2.62, 1.73, 4.91], [2.58, 9.24, 4.17], [10.06, 0.27, 2.59], [6.84, 10.48, 10.57], [3.32, 3.34, 6.44], [1.96, 7.24, 7.06], [7.02, 0.95, 5.14], [4.46, 4.85, 2.2], [7.93, 2.14, 7.54], [3.5, 4.24, 0.16], [5.73, 10.23, 3.79], [1.63, 2.47, 1.41], [10.4, 10.33, 9.99], [1.5, 3.39, 3.6], [9.31, 6.58, 2.37], [7.38, 7.28, 5.49], [1.01, 6.73, 1.82], [5.78, 2.93, 2.63], [1.19, 10.46, 1.12], [10.63, 6.37, 5.3], [3.08, 10.66, 8.11], [9.41, 3.46, 2.1], [9.72, 7.01, 8.7], [0.5, 5.82, 10.33], [5.85, 5.4, 8.22], [2.49, 5.52, 3.37], [8.15, 5.25, 8.44], [5.18, 6.94, 6.23], [6.59, 8.09, 3.41]]}}, "density": {"method": "It's an input.", "g_per_cm3": 2.42}, "pressure": {"method": "The static pressure at that density, in r²SCAN+rVV10 by our DFT code.", "known_error": "It was within 1.5 GPa of VASP's in 19 films. It depends on the quench, and isn't a prediction of a deposited film's stress.", "gpa": 0.0}, "thermal_conductivity": {"method": "Calculated by the harmonic theory of Allen and Feldman, in r²SCAN+rVV10 without spin, by our plane-wave PAW DFT code. That relaxed the cell's atoms again at its volume, to 0.003 eV/Å, and found its force constants by perturbation theory, at 500 eV and the k-point (¼, ¼, ¼). They were interpolated to 4×4×4 wavevectors. The long-ranged forces of the Born charges are left out in this cell, where the filled and empty levels at that k-point, which may be a defect's, lie within 0.5 eV, and the levels there are smeared by 0.05 eV. A mode's diffusivity sums its couplings to the others by the heat flux, and we gave that sum's delta function a Gaussian's standard deviation of 1.5 meV, which is four spacings of the lower half of the modes. The modes have Bose–Einstein statistics, and the structure is frozen at every temperature. Anharmonicity, the long free paths of sound waves, any electrons' heat and a film's interfaces are left out.", "known_error": "It failed its check, and can read far too low. For 17 films of silicon nitride, silicon and carbon at room temperature, it gave a median 0.7 of the measured value, and 0.4 to 1.0 for eight in ten. It told them apart no better than one constant does. Hydrogenated silicon came out at a third of the measured value, and a bulk diamond-like carbon at under a tenth. Three carbon films read 0.8 to 1.5 at room temperature, and 0.4 to 0.9 at 100 K.", "cautions": ["Some of these results are doubtful; see the notes after them."], "at_300_k_w_per_m_k": 0.819, "along_x_y_and_z_at_300_k_w_per_m_k": [0.873, 0.801, 0.782], "by_temperature_w_per_m_k": {"100 K": 0.405, "150 K": 0.584, "200 K": 0.698, "250 K": 0.771, "300 K": 0.819, "400 K": 0.875, "500 K": 0.905, "600 K": 0.923}, "notes_on_the_results": {"cautions": ["In this cell, halving or doubling the Gaussian changes the value at 100 K by 18%."]}}, "run_times": ["r²SCAN+rVV10 relaxation, perturbation theory and Allen–Feldman sums in our DFT code (98 atoms): 417 s on 16 vCPUs (AMD EPYC)."]}